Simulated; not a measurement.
{"formula": "Ca2Au5Si", "space_group": "I4mm", "property": "optical response and colour of a metal", "method": {"name": "r²SCAN", "program": "dft", "known_error": "In our tests on 21 metals, its reflectance near 633 nm missed the measured one by 4 percentage points in the median, but by 19 to 28 in copper, TiN and AuAl₂, and in an earlier test by 38 in VN."}, "notes": ["The spectrum is that of independent particles, without local fields or spin–orbit coupling. The free electrons' damping isn't calculated, but taken as 0.1 eV. The transitions between bands are smeared by 0.1 eV, and their lifetimes, which would smooth peaks and dips, are left out.", "A reflectance is a flat surface's at normal incidence, and the colour is that of its mirror reflection in daylight. They and ε are means over polarisations. The film is free-standing and has that mean ε, and the sunlight is AM1.5G. The sphere is far smaller than the wavelength, and a value for a range is a mean over photon energy.", "r²SCAN puts the filled d bands of Au too high, so any transitions from them begin too low, in a true metal by some tenths of an eV.", "The lowest plasmon is taken as the first energy at which ε₁ rises through zero with an ε₂ under 2, or under 5 if that zero is sharp."], "structure": {"cell": {"a": 6.154, "c": 9.808}, "sites": [["Ca", "4b", 0, 0.5, 0], ["Au", "2a", 0, 0, 0.0816], ["Au", "8c", 0.2405, 0.2405, 0.2594], ["Si", "2a", 0, 0, 0.845]], "relaxed_in": "r²SCAN", "starting_structure": "a calculated one from the Alexandria database"}, "values": {"unscreened_plasma_energy_of_free_electrons_eV": 3.87, "least_unscreened_plasma_energy_over_polarisations_eV": 2.83, "polarisation_of_plasmon_and_onset": "across c", "lowest_plasmon_eV": null, "interband_onset_eV": null, "reflectance_percent": {"450 nm": 66, "550 nm": 65, "633 nm": 64, "650 nm": 64}, "permittivity_at_633_nm": {"ε1": -9.4, "ε2": 15}, "interband_ε2": {"0.5 eV": 72, "0.75 eV": 55, "1 eV": 42, "1.25 eV": 39, "1.5 eV": 25, "2 eV": 15, "3 eV": 4.9, "5 eV": 4.8}, "plasmonic_quality_−ε1/ε2_at_633_nm": 0.61, "colour_CIELAB": {"L*": 84, "a*": 0, "b*": 0, "C*": 1}, "sunlight_absorbed_by_an_opaque_piece_percent": 32, "daylight_through_a_10_nm_film_percent": 30, "width_of_hyperbolic_range_eV": 0.0, "absorption_of_a_small_sphere_in_water_um2_per_um3": {"400 to 700 nm": 26, "700 to 1350 nm": 4.3}, "mean_interband_ε2_from_800_to_2500_nm": 45}, "ground_state": {"method": "r²SCAN", "program": "dft", "energy_above_hull_meV_per_atom": 104, "magnetic_order": "none"}, "notes_on_the_results": {"notes": ["The free electrons' plasma energy is 3.87 eV (4.3 across c and 2.8 along c). The plasmon is given for light polarised across c, where the crystal conducts best. That polarisation's ε₁ first rises through zero at 4.02 eV, but with an ε₂ of 3.6 that is too damped to count as a plasmon. With such a loss a zero counts only if its width is under a fifth of its energy, and this one's width is 1.27 eV. That polarisation has no plasmon up to 22 eV.", "Up to 8 eV, the mean ε₂ of the transitions between bands has a local peak of 5.1 at 4.6 eV. For light polarised across c, the ε₂ of the transitions between bands is already over 1 at 0.3 eV, the lowest energy that is looked at, so no onset is given.", "At 633 nm, depending on the polarisation, it reflects 66% across c and 60% along c, a contrast of 7 points by the unrounded values.", "Between 0.5 and 5 eV, a small sphere of it in water absorbs with its most prominent peak at 3.49 eV, where its cross-section for each volume is 99 μm² per μm³ and ε is −2.0 + 2.9i for the polarisation that absorbs most. The sphere's plasmon needs ε₁ near −3.5 and a small ε₂.", "From 4.57 eV to 6.54 eV, ε₁ is negative for one polarisation and positive for another, and that is the widest of several such stretches. But to count as hyperbolic it has to be larger in size than ε₂ in both, and no such range is 0.05 eV wide. Within that stretch it comes nearest at 5.55 eV, where ε is −1.3 + 3.9i across c and 2.0 + 5.8i along c."]}, "run_times": {"this_property": ["r²SCAN single point with independent-particle optics (8 atoms, 7×7×7 k-mesh, 124 bands, k·p interpolation between the k-points): 71 s on 4 vCPUs (AMD EPYC)."]}}